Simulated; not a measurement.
{"formula": "HfPo", "space_group": "P6_3/mmc", "property": "Bader charges", "method": {"name": "r²SCAN, with Bader's analysis of the density", "program": "our DFT code", "known_error": "In our tests on over 100 crystals, our DFT code's and VASP's mean charges of an element differed by 0.01 e in the median, and by about 0.3 e at most, in perchlorates, where our DFT code's match a calculation with all the electrons."}, "notes": ["A Bader charge is not an oxidation state: in a salt it's usually smaller, and in an alloy it also counts how the atoms share the space.", "Our own script averages the atoms' charges, and gives any maximum of the density on a bond between two like atoms of a non-metal or metalloid to those atoms.", "Electrons between the atoms, as in an electride, count as an atom's unless the density has a maximum there.", "The values leave out spin–orbit coupling.", "The remaining notes are on the crystal's structure and ground state.", "A real form can lie above another if it is made at high pressure or temperature. DFT can also misrank two forms, as r²SCAN puts rutile above anatase, and hcp Co above bcc.", "Nearly all the compounds of Po from which the hull is built are copies of like elements' compounds, so a missing competing phase is likelier than usual."], "caution": "The crystal's structure or ground state is in some doubt; see the notes after the results.", "values": {"mean_charges_e": {"Hf": 1.21, "Po": -1.21}, "mean_basin_volumes_Å3": {"Hf": 18.4, "Po": 32.4}}, "structure": {"cell": {"a": 3.76, "c": 8.292}, "sites": [["Hf", "2a", 0, 0, 0], ["Po", "2c", "1/3", "2/3", 0.25]], "relaxed_in": "r²SCAN", "starting_structure": "a measured one from the Crystallography Open Database"}, "ground_state": {"method": "r²SCAN", "program": "our DFT code", "energy_above_hull_meV_per_atom": 362, "magnetic_order": "none"}, "notes_on_the_results": {"notes": ["The remaining notes are on the crystal's structure and ground state.", "The crystal's relaxation moved far from the starting structure.", "Its volume ends 6% larger and its cell's c ends 23% longer than in the measured structure from which it began, which is beyond the usual error.", "Another structure of this formula, one built by analogy with a form of HfTe, in space group P4/nmm, lies 337 meV per atom below the crystal."]}, "run_times": {"this_property": ["Our DFT code, r²SCAN single point with Bader charges (4 atoms, 2,400 k-points): 24 s on 4 vCPUs (AMD EPYC)."]}}